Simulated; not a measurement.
{"formula": "NaTl2UI8", "space_group": "P2/m", "property": "relaxed structure and formation energy", "method": {"name": "r²SCAN+U (U = 1 eV on uranium)", "program": "dft", "known_error": "On oxides and halides of Ce and uranium in our tests, it missed measured formation enthalpies by 0.04 eV per atom on average."}, "notes": ["The values with spin–orbit coupling rest on a further run, with no atom moved and the spins started along c. All the others leave it out.", "The hull is built from a list of measured and predicted phases of these elements, in the same method. Most of those were relaxed by a learned potential and then loosely by DFT, which in a few left the potential's cell as it was.", "The energies of the metals with a U, and of O₂, F₂ and Cl₂, each have a shift that is fitted to measured formation enthalpies.", "A label such as I1 counts that element's sites, in the structure's order.", "The formation energy is relative to bcc Na, hcp Tl, uranium's fitted energy and solid I₂.", "Our list of phases has no other structure of this formula, so none was compared.", "The moments on uranium are the spins alone, without the orbital moment, which opposes the spin and is usually as large or larger. The real moments on uranium, and their order, may be quite different, or they may vanish.", "Uranium has no stable isotope, so this crystal is radioactive.", "Its gap is called direct or indirect in the zone of the magnetic cell, which is twice as large as the crystal's primitive cell and folds its bands.", "The formation energy isn't corrected for spin–orbit coupling.", "In our tests on UO₂, CeO₂ and CeF₃, the gap in r²SCAN+U was about 1 to 3 eV too narrow (against the measured gaps in Chen and Kaltsoyannis, J. Phys. Chem. C 126, 11426, 2022; Lukens et al., Chemical Science, 2023; and Itoh et al., Journal of Luminescence, 2009).", "r²SCAN+U can choose the wrong magnetic order, or give one to a crystal that really has none."], "caution": "Some of these results are doubtful; see the notes after them.", "values": {"formation_energy_eV_per_atom": -0.894, "energy_above_hull_meV_per_atom": 88, "band_gap_eV": 0.34, "gap_is_direct": false, "least_direct_gap_eV": 0.39, "density_g_per_cm3": 4.97, "volume_Å3_per_atom": 46.96, "magnetic_order": "antiferromagnetic", "kind_of_order_is_decided_in_this_method": true, "net_moment_μB_per_formula_unit": 0.0, "band_gap_with_spin_orbit_eV": 0.34, "dimensions_of_bonding": 3, "is_polar": false, "nearest_neighbours_Å": {"U–I": 2.93, "Na–I": 3.14, "Tl–I": 3.24}, "neighbours": {"Na": "6 I (2 at 3.14 and 4 at 3.35 Å) [NaI₆ octahedron, angles 77 to 103°]", "Tl": "6 I (2 at 3.24, 2 at 3.59 and 2 at 3.63 Å)", "U": "6 I (2 at 2.93 and 4 at 2.96 Å) [UI₆ octahedron]", "I1": "1 Na at 3.14 Å and 2 Tl at 3.24 Å", "I2": "1 U at 2.93 Å and 2 Tl at 3.63 Å", "I3": "1 U at 2.96 Å, 1 Na at 3.35 Å and 1 Tl at 3.59 Å"}, "lowest_mixture_of_other_formulas": [{"formula": "Tl2UI6", "space_group": "P2_1/c", "share_of_atoms": 0.75, "formation_energy_eV_per_atom": -0.979, "structure_is_from": "Alexandria"}, {"formula": "NaI", "space_group": "Fm-3m", "share_of_atoms": 0.167, "formation_energy_eV_per_atom": -1.484, "structure_is_from": "the Materials Project"}, {"formula": "I2", "share_of_atoms": 0.083}], "energy_above_that_mixture_meV_per_atom": 88}, "structure": {"cell": {"a": 7.3, "b": 9.456, "c": 8.165, "beta": 90.64}, "sites": [["Na", "1a", 0, 0, 0], ["Tl", "2l", 0.5, 0.2363, 0.5], ["U", "1b", 0, 0.5, 0], ["I", "2m", 0.2536, 0, 0.3132], ["I", "2n", 0.2064, 0.5, 0.3095], ["I", "4o", 0.2427, 0.2774, 0.8687]], "relaxed_in": "r²SCAN+U (U = 1 eV on uranium)", "before_relaxation": {"source": "a calculated one from the Alexandria database", "space_group": "P2/m", "cell": {"a": 7.472, "b": 9.828, "c": 8.066, "beta": 92.1}, "sites": [["Na", "1a", 0, 0, 0], ["Tl", "2l", 0.5, 0.2319, 0.5], ["U", "1b", 0, 0.5, 0], ["I", "2m", 0.2532, 0, 0.3125], ["I", "2n", 0.2051, 0.5, 0.3151], ["I", "4o", 0.2345, 0.2865, 0.8716]]}}, "notes_on_the_results": {"notes": ["DFT reaches this structure both by itself and after a learned potential has taken the relaxation's first steps. No distortion of lower symmetry was looked for, except any that an order of spins or orbitals brings, so the crystal may be unstable against one.", "Through its 6 I, Na shares edges with 2 U, and corners with 8 Tl. Through its 6 I, Tl shares edges with 2 Tl, and corners with 4 Na and 4 U. Through its 6 I, U shares edges with 2 Na, and corners with 8 Tl.", "Occupations of the f shells' natural orbitals, out of 1 for each spin, with U = 1 eV on uranium: U, majority 1.00, 0.44, 0.35, 0.31, 0.07, 0.06 × 2 and minority 0.12 × 3, 0.06, 0.05 × 2, 0.00. These 5f orbitals are found without spin–orbit coupling, which would mix them, so the real states are combinations of them.", "The electrons with a U may settle in several states, and this is the lowest that a search found in this cell.", "Spin–orbit coupling changes the gap by at most a third, and on average narrows the direct gaps by under a third of the least one, so the bands are taken not to be inverted by it. Its band edges weren't searched for again with spin–orbit coupling, so its gap with that may be too wide."]}, "run_times": {"relaxation_and_ground_state": ["The learned potential PET-OMat, first guess at the structure, which DFT may not use (12 atoms): 8 s on 4 vCPUs (AMD EPYC).", "r²SCAN+U single point, 14 runs: from 30 s (12 atoms, 36 k-points, light settings) to 60 s (12 atoms, 16 k-points, spin-polarised) on 4 vCPUs (AMD EPYC), summing to 9.3 min.", "r²SCAN+U single point, 10 runs (spin-polarised): from 23 s to 66 s (both of those: 24 atoms, 18 k-points, light settings) on 16 vCPUs, summing to 7.1 min.", "r²SCAN+U search for the lowest filling of the orbitals, 3 runs (4 k-points, spin-polarised, light settings): from 51 s (24 atoms) to 97 s (12 atoms) on 4 vCPUs (AMD EPYC), summing to 3.9 min.", "r²SCAN+U relaxation, 5 runs (spin-polarised): from 61 s (12 atoms, 16 k-points, 3 steps) to 7.3 min (12 atoms, 36 k-points, 16 steps) on 16 vCPUs, summing to 17 min.", "r²SCAN+U single point with band energies, 3 runs (24 atoms, spin-polarised): from 2.2 min (12 k-points, bands at 9 k-points) to 14 min (36 k-points, bands at 43 k-points) on 16 vCPUs (Intel Xeon), summing to 25 min.", "r²SCAN+U+SOC single point with band energies (24 atoms, 12 k-points, bands at 9 k-points): 7.6 min on 16 vCPUs (AMD EPYC).", "Together these used 16 vCPU-hours."]}}